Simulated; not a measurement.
{"property": "adsorption energy", "adsorbate": "C2H4", "adsorbate_name": "ethylene", "adsorbate_formula": "C2H4", "surface": "W(110), with half a layer of O in threefold hollows (2×1)", "series": ["Adsorption of C2H4 on metals with adsorbed O, changing the metal, with its usual cover of O"], "definition": "The energy of the slab with one adsorbate, less those of the relaxed clean slab and the free adsorbate, so that a negative one means binding. It has no zero-point, thermal or spin–orbit term.", "method": "Plane-wave PAW DFT, with a dipole correction and Gaussian smearing of 0.2 eV, extrapolated to none. r²SCAN+rVV10 relaxed the slabs at a cutoff of 570 eV with a Γ-centred 3×3 mesh. rev-vdW-DF2, vdW-DF2 and RPBE each relaxed the lowest structure and its references again, with no search of its own (so a looser form may be lower in it) and with the slab scaled to its own lattice, at 510 eV (570 for vdW-DF2). The free adsorbate is in a box, at Γ with 0.01 eV of smearing. The DFT code's cutoffs are the middle of a smooth edge, and its single points have its search for lower electronic states. The slab's runs have no spin.", "slab": "The slab was cut from the bulk crystal, with 4 atomic layers. The lowest 2 are held at the bulk's places. Its cell has 64 W and 8 O, and one adsorbate on one side, which is 0.88 per nm².", "search": "The learned potential PET-MAD with D3 and another learned potential proposed poses from 208 starts and 48 further moves. DFT took a few steps in 10 trials, and went on to relax 2. The search was for the whole molecule, and didn't look for its reactions, whose products may lie much lower. Starts were put in contact, so a barrier may lie between the gas and a structure here.", "known_errors": "This sort of face wasn't checked against measurements. On others r²SCAN+rVV10 mostly bound small adsorbates too strongly, with mean errors of 23% for atoms, radicals and CO on bare metals, 31% for other molecules there and 41% on bare conducting compounds. Against the RPA on its own structures, on Cu, Ru, Mo and TiN, r²SCAN+rVV10 bound molecules more strongly by 0.42 eV on average (44%, in 38 cases), and atoms and radicals by 0.45 eV (12%, in 17). rev-vdW-DF2 did so by 21% and 13%. In 70 random cases, two searches that were at least as thorough as this one differed by over 0.05 eV in five (by up to 1.2 eV, or about 50%), and in a sixth only one of them found a minimum with the molecule whole. So a lower structure is missed in a few per cent or more. In 25 cases, 1.3 to 2 times the area moved the energy by 0.02 eV on average (1%), and 0.19 at most. On ten metallic faces two more held layers moved CO's and O's energies by 0.06 eV on average (2%), and by 0.13 at most.", "adsorption_energy_eV": {"r²SCAN+rVV10": -1.48, "rev-vdW-DF2": -1.24, "vdW-DF2": -0.36, "RPBE": -0.38}, "agreement": "The 4 functionals agree on the sign. They span 1.12 eV, or 76% of r²SCAN+rVV10's value.", "log10_of_the_desorption_rate_per_s": {"about": "Only an estimate, which takes the binding energy for the barrier. Its prefactor of 1e15 per second is assumed, and could be off by two or three powers of ten. Each 0.1 eV of error in the energy is about another, and r²SCAN+rVV10 mostly binds too strongly, so the true rate is probably higher, and may lie outside the range. A reaction may come first.", "150 °C": {"r²SCAN+rVV10": -3, "range_over_the_functionals": [-3, 11]}, "300 °C": {"r²SCAN+rVV10": 2, "range_over_the_functionals": [2, 12]}}, "in_r²SCAN+rVV10": {"geometry": {"about": "A bond here is a distance within 0.4 Å of the sum of two covalent radii, or 0.3 Å with H.", "binding": "2 of its C are each bonded to 2 W of the surface.", "bonds_to_the_surface": {"adsorbate C (which had bonds to 1 C and 2 H) to surface W (which had 1 O among its neighbours)": {"ang": [2.19, 2.37, 2.5], "bond_index_ICOBI": [0.52, 0.3, 0.34]}, "adsorbate C (which had bonds to 1 C and 2 H) to surface W (which had 2 O among its neighbours)": {"ang": [2.56], "bond_index_ICOBI": [0.21]}}, "height_of_its_lowest_C_over_the_outermost_O_ang": 0.8, "its_most_changed_bonds_free_and_adsorbed_ang": {"C–C": [[1.325, 1.51]], "C–H": [[1.084, 1.099], [1.084, 1.095], [1.083, 1.089], [1.083, 1.089]]}, "largest_move_in_the_slab_but_for_H_ang": {"W": 0.13}, "shortest_distance_to_its_periodic_images_ang": 8.35}, "parts_of_the_energy_eV": {"straining_the_slab": 0.25, "straining_the_adsorbate": 1.98, "joining_the_two_in_those_shapes": -3.71}, "rVV10's_term_within_the_whole_eV": -0.35, "bader_charges_e": {"net_on_the_adsorbate's_atoms": -0.59, "at_its_closest_bonds_before_and_after": {"surface W (which had 1 O among its neighbours)": [0.39, 0.71], "adsorbate C (which had bonds to 1 C and 2 H)": [-0.03, -0.39], "surface W (which had 2 O among its neighbours)": [0.64, 0.76]}}, "dipole_of_the_free_adsorbate_debye": 0.0, "work_function_clean_and_covered_eV": [5.13, 4.78], "d_band_centre_of_the_clean_site_from_the_fermi_level_eV": {"W": -0.18}, "vibrations": {"about": "Harmonic and unscaled. The slab is fixed. Modes against the surface are rough, and those under 100 cm⁻¹ aren't listed.", "free_per_cm": [3224, 3194, 3133, 3119, 1683, 1470, 1380, 1245, 1078, 973, 967, 831], "adsorbed_per_cm": [3112, 3100, 3027, 2964, 1424, 1413, 1171, 1061, 1037, 945, 862, 684, 647, 486, 355, 276, 225, 105], "change_of_zero_point_energy_on_adsorption_eV": 0.04}, "structure": {"about": "In Å, from the slab's nearest atom, with z along the outward normal.", "cell_ang": [[10.951, 0.0, 0.0], [-3.65, 10.325, 0.0], [0.0, 0.0, 29.0]], "adsorbate": ["C -0.20 -1.39 1.90", "C -0.96 -0.09 1.96", "H -0.85 -2.23 2.19", "H 0.69 -1.42 2.52", "H -0.49 0.70 2.55", "H -2.00 -0.20 2.30"], "nearest_atoms_of_the_slab": ["W 0.00 0.00 0.00", "O -3.13 -1.75 1.09", "O 2.49 -1.69 1.11", "W -2.59 -0.02 -0.02", "W -1.72 -2.64 -0.07", "W 0.94 -2.49 -0.03", "O 1.56 0.92 1.13", "O -4.02 0.91 1.11", "O -2.19 -4.30 1.09", "O 0.55 3.47 1.09", "W -0.88 2.67 -0.12", "W 2.89 -0.03 -0.06", "W -0.76 -5.20 -0.05"]}}, "as_the_other_functionals_relaxed_it": {"rev-vdW-DF2": {"lattice_longer_by_percent": 0.3, "bond_from_its_C_to_W_ang": 2.21}, "vdW-DF2": {"lattice_longer_by_percent": 2.7, "binding": "2 of its C are each bonded to 1 W of the surface.", "bond_from_its_C_to_W_ang": 2.36}, "RPBE": {"lattice_longer_by_percent": 1.1, "bond_from_its_C_to_W_ang": 2.24}}, "orbital_levels_from_the_vacuum_eV": {"about": "An empty level within 1.2 eV of the vacuum is left out.", "r²SCAN+rVV10": {"free_adsorbate": {"highest_filled": -6.95}}}, "runs_below": "They are those on the slab with its adsorbate, and any that ran out of memory. The references' had like inputs, and are left out with their warnings. The first steps were stopped after six on purpose, which the DFT code can call a failure.", "run_times": ["relaxations with a learned potential, and not DFT (78 atoms): 17 s on one shared H100.", "search for poses with the learned potential PET-MAD-S 1.6.0 and D3 (78 atoms): 825 s on 16 vCPUs (AMD EPYC).", "r²SCAN+rVV10 first steps from several poses in the DFT code, 3 runs (78 atoms): 2,408 to 6,284 s each on 8 vCPUs (Intel Xeon).", "r²SCAN+rVV10 relaxation, 2 runs (78 atoms): 1,127 to 1,230 s each on 8 vCPUs (AMD EPYC, Intel Xeon).", "r²SCAN+rVV10 forces at displaced structures, for vibrations, in the DFT code (78 atoms): 8,561 s on 8 vCPUs (Intel Xeon).", "r²SCAN+rVV10 single point (78 atoms): 411 s on 16 vCPUs (AMD EPYC).", "run in the DFT code that needed more memory: 581 s on 8 vCPUs (Intel Xeon).", "rev-vdW-DF2 relaxation (78 atoms): 592 s on 8 vCPUs (AMD EPYC).", "rev-vdW-DF2 single point (78 atoms): 67 s on 16 vCPUs (AMD EPYC).", "vdW-DF2 relaxation (78 atoms): 701 s on 8 vCPUs (AMD EPYC).", "vdW-DF2 single point (78 atoms): 80 s on 16 vCPUs (AMD EPYC).", "RPBE relaxation (78 atoms): 550 s on 8 vCPUs (Intel Xeon).", "RPBE single point (78 atoms): 240 s on 16 vCPUs (Intel Xeon)."]}